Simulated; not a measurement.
{"formula": "Cu2HgSiSe3.583S0.417", "space_group": "Pmn2_1", "property": "random alloy", "of": {"alloy": "Cu2HgSi(Se1-xSx)4", "x": 0.104}, "method": {"name": "r²SCAN on a special quasirandom cell of 96 atoms, at 0 K and without the entropy of mixing; the gap is HSE06's without spin–orbit coupling, self-consistent on one k-point, plus what a dense mesh adds in the end members, and with degenerate band edges averaged", "program": "The DFT code, and icet 4.0 for the arrangement", "known_error": "In our tests on 80 compounds of Cu or Ag, HSE06 missed the measured gap by 0.35 eV on average, and was usually too narrow; in 15 alloys, mostly of tetrahedral semiconductors, its bowing was 0.2 eV off on average."}, "notes": ["The distances are means over each shared site's 4 nearest atoms.", "S could take 3 kinds of site, and which it prefers wasn't sought.", "The formation energy is relative to fcc Cu, solid Hg, diamond Si, trigonal Se and orthorhombic S₈."], "values": {"band_gap_eV": 1.11, "band_gap_with_spin_orbit_eV": null, "gap_type": "direct", "valence_top_at": "Γ", "conduction_bottom_at": "Γ", "bowing_at_this_x_eV": 0.02, "end_members_gaps_in_this_structure_eV": {"Cu2HgSiSe4": 1.05, "Cu2HgSiS4": 1.64}, "mixing_energy_meV_per_atom": 2.2, "interaction_parameter_eV_per_shared_site": 0.048, "formation_energy_eV_per_atom": -0.365, "density_g_per_cm3": 6.11, "volume_Å3_per_atom": 22.17, "volume_above_vegards_law_percent": 0.0, "mean_nearest_neighbour_distances_Å": {"Cu–Se": 2.42, "Cu–S": 2.28, "Hg–Se": 2.68, "Hg–S": 2.66, "Si–Se": 2.3, "Si–S": 2.16}}, "structure": {"cell": {"a": 7.99, "b": 6.772, "c": 6.555}, "sites": [["Cu", "4b", 0.2516, 0.1731, 0], ["Hg", "2a", 0, 0.6494, 0.0019], ["Si", "2a", 0, 0.3206, 0.493], [{"Se": 0.896, "S": 0.104}, "2a", 0, 0.2883, 0.8414], [{"Se": 0.896, "S": 0.104}, "2a", 0, 0.6486, 0.4068], [{"Se": 0.896, "S": 0.104}, "4b", 0.2262, 0.1575, 0.3636]], "relaxed_in": "r²SCAN", "starting_structure": "one between the relaxed Cu2HgSiSe4 and Cu2HgSiS4, both begun in the structure of Cu2HgSiSe4, which is a calculated one from the Materials Project"}, "ground_state": {"method": "r²SCAN", "program": "dft", "energy_above_hull_meV_per_atom": 6}, "notes_on_the_results": {"notes": ["The gap with spin–orbit coupling has no value, since an end member's gap in r²SCAN is too narrow for the coupling's change to be told. Taken as it stands, the coupling's change of −0.02 eV would give 1.09 eV.", "Among measured and predicted phases the hull is of Cu2HgSiSe4 (Pmn2_1), Cu5Si2S7 (C2), Hg2SiSe4 (I-4), HgSe (P3_221) and Hg, and lies 4 meV per atom below the end members in this structure, from which the mixing energy is taken.", "The structure is the supercell's average, in Cu2HgSiSe4's symmetry, and the atoms lie up to 0.21 Å from its sites. A learned potential took the relaxation's first steps, and DFT finished it.", "The Cu₅Si₂S₇ on the hull lies 8 meV per atom below a measured form, which is in space group Cc (COD 2107232).", "The HgSe on the hull lies 5 meV per atom below its usual form, which is in space group F-43m (COD 9000047)."]}, "run_times": {"this_property": ["r²SCAN single point, 6 runs (16 atoms): from 11 s (36 k-points, light settings) to 33 s (120 k-points) on 4 vCPUs (AMD EPYC), summing to 2.1 min.", "r²SCAN relaxation (16 atoms, 54 k-points, 5 steps): 11 s on 16 vCPUs (AMD EPYC).", "r²SCAN single point with band energies (16 atoms, 72 k-points, bands at 93 k-points): 20 s on 16 vCPUs (AMD EPYC).", "r²SCAN single point with band energies (16 atoms, 72 k-points, bands at 4 k-points): 22 s on 4 vCPUs (AMD EPYC).", "r²SCAN+SOC single point with band energies, 2 runs (16 atoms, 36 k-points): 23 s (with a search for the band edges over many further k-points) and 37 s (bands at 13 k-points) on 16 vCPUs (AMD EPYC).", "The learned potential PET-MAD, first guess at the structure, which DFT may not use (16 atoms): 18 s on 4 vCPUs (Intel Xeon).", "r²SCAN single point, 5 runs (16 atoms): from 32 s to 55 s (both of those: 48 k-points) on 4 vCPUs (Intel Xeon), summing to 3.4 min.", "r²SCAN relaxation, 2 runs: 11 s (16 atoms, 72 k-points, 5 steps) and 3.5 min (96 atoms, 2×2×2 k-mesh, 4 steps) on 16 vCPUs (Intel Xeon).", "r²SCAN single point with band energies, 2 runs: 18 s (16 atoms, 72 k-points, bands at 95 k-points) and 57 s (96 atoms, 1 k-point, bands at 2 k-points) on 16 vCPUs (Intel Xeon).", "r²SCAN single point with band energies, 3 runs (16 atoms): from 13 s (6 k-points, bands at 3 k-points) to 27 s (72 k-points, bands at 4 k-points) on 4 vCPUs (Intel Xeon), summing to 60 s.", "The learned potential PET-MAD, relaxations of the shaken end members, with the choice of their supercell (96 atoms): 67 s on 4 vCPUs (AMD EPYC).", "HSE06 single point with band energies, 4 runs (16 atoms, bands at 3 k-points): from 28 s (6 k-points) to 1.8 min (54 k-points) on 16 vCPUs (Intel Xeon), summing to 4.3 min.", "icet and the learned potential PET-MAD, search for a special quasirandom structure, and its relaxation to start DFT from (96 atoms): 68 s on 4 vCPUs (Intel Xeon).", "r²SCAN+SOC single point with band energies, 2 runs (16 atoms, 6 k-points, bands at 3 k-points): 42 to 64 s each on 4 vCPUs (Intel Xeon).", "HSE06 single point with unfolded bands (96 atoms, 1 k-point, bands at 2 k-points): 43 min on 32 vCPUs (Intel Xeon).", "Together these used 27 vCPU-hours.", "Of these, the runs added for a random alloy's supercell (methods run: r²SCAN, a learned potential, HSE06, r²SCAN+SOC) used 26 vCPU-hours.", "A calculation may also rest on runs that weren't added for it.", "Its runs, timed or not, include those on its pure end members."]}}